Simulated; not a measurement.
{"formula": "RhAl", "space_group": "Pm-3m", "property": "relaxed structure and ground state", "method": {"name": "r²SCAN-L", "program": "VASP 6.6.1", "in_general": "The crystal is relaxed with density functional theory in VASP, a plane-wave PAW code, using r²SCAN-L, a meta-GGA functional that takes the density's Laplacian in place of the orbitals' kinetic energy, with spin. DFT starts from a learned potential's guess (PET-MAD or PET-OMat) where that lies near the starting structure, and from the starting structure too where the guess goes far. A few collinear magnetic orders are tried wherever a moment survives, and the relaxation keeps the starting symmetry unless such an order lowers it. All this is at 0 K, for perfectly ordered crystals, without zero-point energy, spin–orbit coupling, a Hubbard U or long-range dispersion forces. VASP gives the energies, forces and stresses, and our own optimiser moves the atoms and the cell, with the stress corrected for the finite cutoff. With moments it converges badly in VASP at these settings. In our tests on 16 small magnets a tenth of its runs failed, and only four crystals had a result after four or more hours on 16 CPUs. Four elements that it doesn't take here converged in it to energies that seem too low by over 0.1 eV per atom, and a compound could do the same.", "caveats": ["In our tests this functional took one or more elements, which it isn't run on, to energies that seem too low by over 0.1 eV per atom. A compound could do the same."]}, "structure": {"cell": {"a": 2.989}, "sites": [["Rh", "1a", 0, 0, 0], ["Al", "1b", 0.5, 0.5, 0.5]], "relaxed_in": "r²SCAN-L", "starting_structure": "a calculated one from the Materials Project", "before_relaxation": {"space_group": "Pm-3m", "cell": {"a": 2.977}, "sites": [["Rh", "1a", 0, 0, 0], ["Al", "1b", 0.5, 0.5, 0.5]]}}, "values": {"volume_Å3_per_atom": 13.35, "density_g_per_cm3": 8.08, "formation_energy_eV_per_atom": -1.072, "band_gap_eV": 0.0, "magnetic_order": "none"}, "notes_on_the_results": {"notes": ["Relaxed RhAl: space group Pm-3m, 2 atoms in the primitive cell, 13.35 Å³ per atom, 8.08 g/cm³", "Neighbours: Rh has 8 Al at 2.59 Å and 6 Rh at 2.99 Å. Al has 8 Rh at 2.59 Å and 6 Al at 2.99 Å.", "Formation energy: −1.072 eV per atom, from fcc Rh (space group Fm-3m) and fcc Al (space group Fm-3m).", "Magnetism: no moments. No lower state came from starting with parallel spins.", "Band gap (r²SCAN-L): none, so it is a metal. The density of states at the Fermi level, averaged over about 0.1 eV, is 0.24 per eV per atom."]}, "run_times": {"this_calculation": ["VASP, r²SCAN-L single point, 3 runs (2 atoms, light settings): from 24 s (1,458 k-points) to 50 s (1,458 k-points, spin-polarised) on 4 vCPUs (AMD EPYC), summing to 1.9 min.", "The learned potential PET-OMat, finite-difference Hessian to precondition DFT's relaxation, 2 runs (2 atoms): 9 to 11 s each on 4 vCPUs.", "VASP, r²SCAN-L relaxation, 2 runs (2 atoms, 3 steps): 86 s (2,048 k-points) and 1.9 min (4,394 k-points) on 4 vCPUs (AMD EPYC).", "VASP, r²SCAN-L single point with band energies (2 atoms, 1,458 k-points, bands at 146 k-points): 55 s on 4 vCPUs (AMD EPYC).", "Together these used 26 vCPU-minutes."]}}